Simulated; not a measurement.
{"formula": "CaAlO(BO3)", "space_group": "Ccc2", "property": "surface energy and band edges", "of": {"face": "(0 1 0)", "termination": "O, with Ca at 0.53 Å beneath it as cut"}, "method": {"name": "r²SCAN on a slab, with HSE06 for the band edges that are marked so", "program": "dft", "known_error": "In our tests on ten faces, ionisation energies were on average 0.4 eV off in HSE06 and 0.8 in r²SCAN, and up to 1.1 and 1.7 too low (MgO), and seven faces' affinities 0.3 and 0.4 eV off on average, and up to 0.9 and 1.2; the surface energy is untested."}, "notes": ["The band edges are the crystal's own, and leave out the face's states in the gap.", "The cut breaks 8.4 Ca–O (2.33 Å) bonds per nm², for the two new faces together.", "The slab is bare and stoichiometric. A learned potential (PET-OMat) chose its cut and starting positions, from which r²SCAN relaxed it, with its middle held. A reconstruction may have been missed.", "The remaining notes are on the crystal's structure and ground state.", "The gap in r²SCAN is typically 20 to 30% too narrow, by our tests."], "caution": "Some of these results are doubtful; see the notes after them.", "values": {"surface_energy_J_per_m2": 0.44, "ionisation_energy_eV": 6.6, "electron_affinity_eV": 1.15, "ionisation_energy_hse06_eV": 7.43, "electron_affinity_hse06_eV": 0.85, "gap_at_face_eV": 5.33, "filled_surface_states_above_valence_top_eV": 0.12, "tensile_surface_stress_averaged_over_directions_N_per_m": 0.1, "outer_atoms_move_out_from_slab_middle_A": {"O": -0.11}}, "structure": {"cell": {"a": 8.259, "b": 15.232, "c": 5.751}, "sites": [["Ca", "8d", 0.1426, 0.093, 0], ["Al", "8d", 0.0136, 0.294, 0.2713], ["B", "8d", 0.2368, 0.39, 0.5342], ["O", "8d", 0.0316, 0.2332, 0.018], ["O", "8d", 0.131, 0.0579, 0.5632], ["O", "8d", 0.1511, 0.3671, 0.7316], ["O", "8d", 0.1881, 0.3611, 0.3169]], "relaxed_in": "r²SCAN", "starting_structure": "a measured one from the Crystallography Open Database", "slab": {"atoms": 84, "thickness_A": 22.8, "surface_cell": {"a": 5.75, "b": 8.26, "gamma": 90.0}}}, "ground_state": {"method": "r²SCAN", "program": "dft", "energy_above_hull_meV_per_atom": 10, "magnetic_order": "none"}, "notes_on_the_results": {"notes": ["The surface stress isn't converged with thickness: a thinner slab gives -0.2 N/m."]}, "run_times": {"this_property": ["The learned potential PET-OMat, first guess at the structure, which DFT may not use (28 atoms): 11 s on 4 vCPUs (AMD EPYC).", "The learned potential PET-OMat, screening and relaxations of candidate slabs, 4 runs: from 3.7 min (at most 128 atoms, 1 face) to 15 min (at most 128 atoms, 13 faces) on 16 vCPUs (AMD EPYC), summing to 32 min.", "r²SCAN relaxation in a fixed cell (56 atoms, 6 k-points, cell with vacuum, 5 steps): 4 s on one H100 GPU.", "r²SCAN relaxation in a fixed cell, 7 runs (6 k-points, cell with vacuum): from 31 s (56 atoms, 5 steps) to 1.9 min (140 atoms, 7 steps) on 16 vCPUs (AMD EPYC), summing to 7.4 min.", "r²SCAN single point, 5 runs: from 18 s (28 atoms, 48 k-points) to 90 s (56 atoms, 12 k-points, cell with vacuum) on 4 vCPUs, summing to 3.7 min.", "r²SCAN single point, 10 runs (cell with vacuum): from 18 s (56 atoms, 6 k-points) to 89 s (140 atoms, 8 k-points) on 16 vCPUs (AMD EPYC), summing to 6.8 min.", "r²SCAN single point with band energies, 4 runs (cell with vacuum): from 93 s (84 atoms, 12 k-points, bands at 22 k-points) to 4.5 min (140 atoms, 8 k-points, bands at 18 k-points) on 16 vCPUs (AMD EPYC), summing to 12 min.", "r²SCAN single point with band energies, 2 runs (28 atoms, bands at 1 k-point): 20 s (24 k-points) and 22 s (32 k-points) on 4 vCPUs (AMD EPYC).", "HSE06 single point (28 atoms, 24 k-points): 25 s on 16 vCPUs (AMD EPYC).", "HSE06 single point, 4 runs (cell with vacuum): from 8.3 min (56 atoms, 6 k-points) to 47 min (84 atoms, 3 k-points) on 16 vCPUs (AMD EPYC), summing to 1.9 h.", "Together these used 46 vCPU-hours and 4 s of an H100.", "These runs were for 4 cuts of its faces together."]}}